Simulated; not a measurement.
{"formula": "In2AlAs3", "space_group": "I-4m2", "property": "lattice thermal conductivity", "of": {"temperature_K": 300}, "method": {"name": "the phonons' Boltzmann equation with three-phonon, four-phonon and isotope scattering, and wave-like tunnelling between branches, on forces from r²SCAN+rVV10", "program": "The DFT code, phono3py 4.13 and FourPhonon 1.3, with our own scripts for the force constants", "known_error": "In our test of r²SCAN near 300 K on 44 crystals that are bonded in three dimensions, it lay typically 13% above single crystals' measured values and 50% above polycrystals', and one in ten was off by a factor of 2."}, "notes": ["In and Al are ordered here on sites with like surroundings, over which a real sample may mix them at random. The conductivity is the ordered model's. Scattering by disorder is left out, so the disordered alloy's may be several times lower, above all where it mixes unlike masses.", "The conductivity is a mean over directions, for the perfect lattice as it is at 0 K, whether or not that survives to this temperature.", "The force constants were fitted to the forces in 156 randomly displaced supercells, with Born charges found by perturbation theory with r²SCAN.", "The strongest bonds set the cubic forces' share, which says little of a loosely held atom.", "The carriers' medians are weighted by the heat that each mode carries, and that of the free path needn't be the product of the other two. These medians follow whichever modes still carry the heat, so more scattering can raise them.", "Branches are counted from the lowest at each wavevector.", "The phonons' mesh has 1,734 wavevectors, and a listed mode's share of the heat is that of all its equivalent wavevectors together. The modes nearest Γ also stand for the longer waves that the mesh misses, so their shares, and those of the lowest frequencies, depend on the mesh. The four-phonon rates are sampled at random, so the lifetime and share of a mode that is scattered mostly that way can be far off.", "The grains' walls are taken to scatter every phonon. The values by axis within one grain have the bulk crystal's tunnelling.", "An element's sites are numbered in the order in which the structure lists them.", "Wavevectors q are in the reciprocal axes of the conventional cell."], "caution": "The crystal's structure or ground state is in some doubt; see the notes after the results.", "structure": {"cell": {"a": 4.196, "c": 17.837}, "sites": [["In", "4e", 0, 0, 0.3374], ["Al", "2a", 0, 0, 0], ["As", "2c", 0, 0.5, 0.25], ["As", "4f", 0, 0.5, 0.5742]], "relaxed_in": "r²SCAN+rVV10", "starting_structure": "a calculated one, made by putting other elements into a structure from the Materials Project or the Crystallography Open Database and relaxing it with the learned potential PET-OMat"}, "values": {"conductivity_W_per_m_K": 18, "conductivity_by_axis_W_per_m_K": {"a": 20, "b": 20, "c": 13}, "isotopically_pure_conductivity_W_per_m_K": 18, "conductivity_in_100_nm_grains_W_per_m_K": 6.3, "conductivity_by_axis_within_one_100_nm_grain_W_per_m_K": {"a": 7.5, "b": 7.5, "c": 3.9}, "frequency_below_which_heat_is_carried_in_100_nm_grains_cm-1": {"50%": 58, "90%": 140}, "percent_of_heat_by_the_lowest_three_branches_in_100_nm_grains": 49, "lattice_thermal_diffusivity_mm2_per_s": 12, "isochoric_heat_capacity_MJ_per_m3_K": 1.47, "heat_carriers": {"median_free_path_nm": 270, "median_speed_km_per_s": 2.3, "median_lifetime_ps": 100, "percent_of_heat_capacity_that_carries_half_the_heat": 0.77}, "frequency_below_which_heat_is_carried_cm-1": {"50%": 37, "90%": 96}, "percent_of_heat_by_frequency_cm-1": {"0 to 20": 19, "20 to 40": 34, "40 to 60": 26, "60 to 80": 7, "80 to 100": 5, "100 to 120": 3, "120 to 140": 2, "over 140": 4}, "percent_of_heat_by_branch": {"1": 28, "2": 25, "3": 22, "4": 8, "5": 5, "6": 5, "7 to 18": 8}, "modes_that_carry_the_most_heat": [{"branch": 3, "at": "q = (1/17, 0, 0)", "equivalent_wavevectors": 4, "frequency_cm-1": 23, "speed_km_per_s": 4.7, "lifetime_ps": 550, "percent_of_heat": 6.7}, {"branch": 1, "at": "q = (1/17, 0, 1/3)", "equivalent_wavevectors": 8, "frequency_cm-1": 17, "speed_km_per_s": 2.2, "lifetime_ps": 450, "percent_of_heat": 2.7}, {"branch": 3, "at": "q = (1/17, 1/17, 0)", "equivalent_wavevectors": 4, "frequency_cm-1": 30, "speed_km_per_s": 4.4, "lifetime_ps": 280, "percent_of_heat": 2.7}, {"branch": 2, "at": "q = (1/17, 0, 0)", "equivalent_wavevectors": 4, "frequency_cm-1": 13, "speed_km_per_s": 2.9, "lifetime_ps": 560, "percent_of_heat": 2.5}, {"branch": 2, "at": "q = (1/17, 0, 1/3)", "equivalent_wavevectors": 8, "frequency_cm-1": 18, "speed_km_per_s": 2.3, "lifetime_ps": 390, "percent_of_heat": 2.4}, {"branch": 3, "at": "q = (1/17, 0, 1/3)", "equivalent_wavevectors": 8, "frequency_cm-1": 37, "speed_km_per_s": 4.7, "lifetime_ps": 85, "percent_of_heat": 2.2}, {"branch": 1, "at": "q = (2/17, 1/17, 1/3)", "equivalent_wavevectors": 16, "frequency_cm-1": 26, "speed_km_per_s": 2.3, "lifetime_ps": 250, "percent_of_heat": 2.2}, {"branch": 1, "at": "q = (1/17, 0, 0)", "equivalent_wavevectors": 4, "frequency_cm-1": 9, "speed_km_per_s": 2.0, "lifetime_ps": 1000, "percent_of_heat": 2.1}], "heat_capacity_weighted_anharmonic_linewidth_percent_of_frequency": 0.65, "cubic_forces_at_classical_thermal_displacements_percent_of_harmonic": 17, "four_phonon_percent_of_heat_carrying_phonons_scattering": 15, "tunnelling_percent_of_conductivity": 0}, "ground_state": {"method": "r²SCAN+rVV10", "program": "dft", "energy_above_hull_meV_per_atom": 13, "magnetic_order": "none"}, "notes_on_the_results": {"notes": ["The conductivity would be 21% higher without four-phonon scattering, and 1% lower in the relaxation-time approximation.", "Our own correction for the longest sound waves, which phono3py's mesh samples poorly, gives 12% of the conductivity.", "By the fitted force constants, the lowest optical mode at Γ is 52 cm⁻¹, moving the atoms mostly perpendicular to c, with 67% of its kinetic energy on In and 32% on As (17% on As1 and 15% on As2); and the lowest mode of the waves that double the cell, at q = (1/2, 0, 1/2), is 41 cm⁻¹, moving the atoms mostly perpendicular to c, with 64% of its kinetic energy on In and 36% on As (32% on As1).", "A separate calculation of its harmonic spectrum, by frozen waves, found no imaginary mode at its own wavevectors.", "The remaining notes are on the crystal's structure and ground state.", "At its size, the gap in r²SCAN+rVV10 is typically 20 to 40% too narrow, by our tests, and can be under half the real one."]}, "run_times": {"this_property": ["Drawing of randomly displaced supercells: 2 s on 4 vCPUs (Intel Xeon).", "r²SCAN+rVV10 single point, 72 runs: from 6 s (30 atoms, 2×2×2 k-mesh) to 52 s (30 atoms, 3×3×3 k-mesh) on 16 vCPUs, summing to 13 min.", "r²SCAN+rVV10 single point, 88 runs: from 14 s (18 atoms, 12 k-points) to 31 s (24 atoms, 12 k-points) on 4 vCPUs (AMD EPYC), summing to 28 min.", "r²SCAN DFPT permittivity and Born charges with their ground state (6 atoms, 144 k-points, 576-point k-mesh for the density and further k-points of its own for the field's response): 2.1 min on 4 vCPUs (AMD EPYC).", "phono3py and FourPhonon, phonon Boltzmann transport with three-phonon scattering and randomly sampled four-phonon processes, after a fit of force constants to given forces (6 atoms, 1,734 three-phonon q-points): 2.5 min on 16 vCPUs (Intel Xeon).", "Together these used 6.1 vCPU-hours."]}}